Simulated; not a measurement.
{"formula": "Ti2Pd3Au2", "space_group": "C2/m", "property": "Mössbauer parameters", "of": {"nucleus": "197Au"}, "method": {"name": "r²SCAN", "program": "dft", "known_error": "Those of linear gold(I) were 11 to 38% too small, and those of square-planar gold(III) up to 1.9 mm/s off, most of all where the measured one is near zero."}, "notes": ["Spin–orbit coupling is left out, which can move the gradients at and beside Au. In our tests it moved some heavy elements' by next to nothing, and Bi's in Bi₂Se₃ by over half.", "The line was fitted to shifts from −1.47 to +2.45 mm/s, so one outside that range may be further off."], "structure": {"cell": {"a": 8.827, "b": 3.969, "c": 6.464, "beta": 101.87}, "sites": [["Ti", "4i", 0.2993, 0, 0.8267], ["Pd", "2a", 0, 0, 0], ["Pd", "4i", 0.1401, 0, 0.4256], ["Au", "4i", 0.4113, 0, 0.2604]], "relaxed_in": "r²SCAN", "starting_structure": "a calculated one from the Alexandria database"}, "values": {"sites": {"Au": {"isomer_shift_mm_per_s": null, "quadrupole_splitting_mm_per_s": -0.75, "Vzz_1e21_V_per_m2": -6.45, "asymmetry": 0.78, "Vzz_axis": "at 72° to its shortest bond (to Ti)"}}}, "ground_state": {"method": "r²SCAN", "program": "dft", "energy_above_hull_meV_per_atom": 84, "magnetic_order": "none"}, "notes_on_the_results": {"notes": ["The parameters are for atoms at rest. Velocities are for the γ ray of 77.3 keV. The splitting has the sign of eQVzz, for the ground level's tabulated quadrupole moment Q of +547 mb (Stone, IAEA, INDC(NDS)-0833, 2021).", "At Au the isomer shift comes out as +4.18 mm/s.", "By Löwdin's projections in the DFT code, Au's d orbitals hold 9.57 electrons, and dxy + dx²−y² − (dxz + dyz)/2 − dz² is −0.01, with z along the axis of Vzz. These counts move charge from anions to cations, so they compare only between sites with like neighbours, and to about 0.03 electron. A positive imbalance makes Vzz more positive, but uneven p orbitals, which aren't counted, often outweigh it.", "The isomer shift is against a source in Pt, from the density at the nucleus by a straight line that is fitted to the measured shifts of 12 sites. It misses those by nearly a fifth of their range, so the shift isn't given as a value."]}, "run_times": {"this_property": ["r²SCAN single point with electric field gradients (7 atoms, 3,750 k-points): 2.1 min on 16 vCPUs (Intel Xeon).", "r²SCAN single point with electric field gradients on a coarser k-mesh as a check (7 atoms, 1,728 k-points): 2.6 min on 4 vCPUs (Intel Xeon).", "r²SCAN single point (7 atoms, 784 k-points): 55 s on 4 vCPUs (Intel Xeon).", "Together these used 48 vCPU-minutes."]}}